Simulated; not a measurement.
{"material": "amorphous La₇₄Ti₂₆ oxide", "nominal_atomic_percent": {"La": 28.14, "O": 61.98, "Ti": 9.89}, "how_its_cells_were_made": "The learned potential PET-MAD-S 1.6 cooled 6 melts of about 100 atoms (starting temperature 3500 to 4500 K) at 86 to 230 K/ps, with its pressure corrected to DFT's, to 45% of their starting temperature, and then to 300 K in a few ps. VASP, in r²SCAN+rVV10 without spin, then relaxed each glass's atoms and volume at 0 K. Springs kept the hot anions from pairing. So fast a quench leaves more disorder than a real glass has, and the composition may really crystallise or unmix.", "cell": "Number 4 of 6. One cell's values scatter about the glass's.", "atoms_in_the_cell": {"La": 28, "O": 62, "Ti": 10}, "structure": {"method": "A learned potential's quench, last relaxed in r²SCAN+rVV10 by our DFT code.", "cubic_cell_side_angstrom": 11.538, "positions_angstrom": {"La": [[1.55, 1.05, 0.95], [3.28, 3.97, 3.31], [3.61, 8.33, 9.26], [5.15, 11.47, 10.59], [9.68, 0.33, 0.02], [8.97, 6.64, 1.69], [3.34, 4.51, 7.97], [9.05, 4.61, 6.49], [1.88, 0.15, 8.62], [0.58, 6.58, 3.73], [5.89, 6.78, 4.25], [0.18, 3.2, 9.89], [9.8, 1.42, 3.72], [5.72, 2.83, 6.22], [9.01, 1.07, 7.55], [1.81, 5.75, 0.42], [5.83, 10.25, 6.9], [5.5, 6.41, 0.47], [3.03, 0.63, 4.96], [0.69, 3.22, 5.94], [8.81, 8.93, 5.13], [5.37, 1.7, 1.94], [0.27, 8.84, 10.96], [7.5, 3.59, 9.91], [7.89, 8.97, 9.96], [7.02, 9.77, 1.97], [3.21, 9.03, 1.86], [0.42, 7.03, 7.45]], "O": [[4.25, 4.08, 0.91], [3.41, 7.48, 11.48], [11.53, 6.34, 10.47], [1.85, 7.47, 5.5], [7.5, 10.81, 11.32], [8.81, 5.42, 10.95], [7.62, 3.07, 7.68], [4.9, 10.95, 1.32], [1.49, 2.66, 8.08], [10.85, 8.98, 6.4], [5.27, 1.14, 4.36], [9.29, 2.07, 9.91], [5.08, 3.69, 9.24], [3.08, 1.66, 2.7], [3.5, 9.77, 4.22], [3.36, 1.59, 10.91], [5.47, 5.31, 6.73], [7.19, 7.9, 0.38], [6.82, 10.28, 4.57], [9.65, 11.25, 5.3], [6.84, 7.81, 6.46], [7.6, 7.91, 3.38], [2.64, 6.01, 2.68], [5.58, 6.9, 9.31], [8.62, 10.07, 7.72], [11.15, 11.41, 7.57], [11.26, 5.45, 5.8], [4.01, 8.73, 6.88], [10.09, 10.24, 9.96], [1.03, 8.15, 1.7], [3.17, 3.2, 5.61], [7.41, 0.77, 2.69], [1.78, 10.5, 6.29], [7.92, 5.45, 4.61], [5.97, 2.22, 11.25], [9.29, 3.78, 2.71], [2.64, 4.22, 10.2], [9.91, 8.62, 0.78], [0.32, 10.01, 3.94], [0.68, 3.79, 3.52], [10.54, 4.84, 8.47], [7.69, 2.55, 4.6], [5.6, 4.04, 3.92], [9.44, 10.59, 2.56], [0.95, 3.48, 0.7], [0.48, 1.01, 10.39], [4.09, 0.47, 7.14], [10.26, 7.92, 3.4], [5.07, 7.84, 2.3], [6.96, 5.26, 2.04], [2.42, 6.48, 8.34], [6.97, 0.73, 6.4], [10.81, 1.81, 1.67], [0.81, 9.17, 8.69], [0.24, 10.63, 1.05], [5.75, 9.76, 9.14], [10.06, 2.58, 6.12], [2.96, 10.35, 10.34], [9.9, 7.79, 8.91], [11.16, 5.54, 1.7], [7.97, 5.81, 8.34], [0.57, 1.0, 4.95]], "Ti": [[11.51, 10.82, 5.51], [6.95, 0.56, 4.5], [7.53, 4.14, 3.46], [10.84, 9.45, 2.32], [6.41, 6.51, 7.74], [4.13, 3.22, 10.81], [9.89, 6.09, 9.65], [10.47, 9.78, 8.14], [11.17, 3.74, 2.05], [2.72, 9.03, 5.67]]}}, "density": {"method": "The volume that VASP's r²SCAN+rVV10 gave after the learned potential's quench.", "known_error": "It was 4% from the measured density (root mean square) in 45 oxide glasses and dense films.", "g_per_cm3": 5.79}, "thermal_conductivity": {"method": "Calculated by the harmonic theory of Allen and Feldman, in r²SCAN+rVV10 without spin, by our plane-wave PAW DFT code. That relaxed the cell's atoms again at its volume, to 0.003 eV/Å, and found its force constants by perturbation theory, at 500 eV and Γ. They were interpolated to 4×4×4 wavevectors, with the long-ranged forces of the Born charges. A mode's diffusivity sums its couplings to the others by the heat flux, and we gave that sum's delta function a Gaussian's standard deviation of 0.91 meV, which is four spacings of the lower half of the modes. The modes have Bose–Einstein statistics, and the structure is frozen at every temperature. Anharmonicity, the long free paths of sound waves, any electrons' heat and a film's interfaces are left out.", "known_error": "It usually reads low, and it failed its check on films. For about 55 bulk oxide glasses at room temperature, it gave a median 0.8 of the measured value, and 0.65 to 1.1 for eight in ten. About a quarter of those were measured as diffusivities, which we multiplied by our own heat capacities. For 19 oxide and nitride films the median was 0.8 too, but that range was 0.5 to 1.6, and it predicted the changes between one laboratory's films no better than assuming none. In–Zn and In–Ga–Zn oxides read 0.45 to 0.75, and no oxide of Hf or Zr could be checked. Other temperatures are nearly unchecked, and the cold values can be much lower still, as Si₃N₄'s was at 100 K.", "at_300_k_w_per_m_k": 0.768, "along_x_y_and_z_at_300_k_w_per_m_k": [0.776, 0.767, 0.763], "by_temperature_w_per_m_k": {"100 K": 0.426, "150 K": 0.565, "200 K": 0.66, "250 K": 0.724, "300 K": 0.768, "400 K": 0.822, "500 K": 0.85, "600 K": 0.867}}, "dielectric_response": {"method": "Perturbation theory in r²SCAN+rVV10 by our DFT code, on a shifted 2×2×2 mesh, with the ions' part from the harmonic modes at Γ. One soft mode can dominate that part in a cell.", "known_error": "These weren't themselves checked against measurements. In 356 oxide cells both constants were a median 2% above those of a method in VASP, whose static constant erred by about 25% against measured oxides. That one was 1.6 to 1.8 times too high for five of nine films with much La or Zr, and only 0.4 to 0.6 of the four highest measured constants, those of Nb₂O₅, SrTa₂O₆, LaLuO₃ and a bismuth borate.", "electronic_dielectric_constant": 4.45, "static_dielectric_constant": 28.9, "mean_born_charges_e": {"La": 4.16, "O": -2.59, "Ti": 4.4}}, "notes_on_the_results": {"remarks": ["1 of the 6 melts showed Bragg peaks at first, and ended amorphous only when cooled again, faster."]}, "run_times": ["r²SCAN+rVV10 relaxation, perturbation theory with a field and Allen–Feldman sums in our DFT code (100 atoms): 677 s on 16 vCPUs (AMD EPYC)."]}